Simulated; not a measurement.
{"formula": "HfZr3O8", "space_group": "P-1", "property": "Seebeck coefficient against doping and temperature", "of": {"carriers": "electrons"}, "method": {"name": "Boltzmann equation at a constant relaxation time, on HSE06's bands with spin–orbit coupling, as our own script fitted them to its levels and r²SCAN's", "program": "The DFT code and BoltzTraP2 26.3.1", "known_error": "In our only tests with gaps over 1 eV in r²SCAN, on three oxides and TiCoSb, whose gaps reach 2.2 eV, it fell short of all 14 measured coefficients, typically by a third. Our checks add no k-points between the lines that a note describes, so a value can occasionally be off by several times what they show, above all where many bands cross near an edge, as in a supercell."}, "notes": ["Each mass is that of one parabolic band with as many electrons and the same conductivity or Seebeck coefficient.", "The values without an axis are for grains of all orientations side by side. In so low a symmetry the axes are the conductivity's principal ones, which are found anew at each doping and temperature.", "While one sign of carrier conducts, the coefficient depends on how the relaxation time changes with energy, and not on its length. The second set of values has scattering in proportion to the density of states, which in doped crystals missed measurements by more, nearly always falling short, and sometimes had the wrong sign.", "The highest power factor is sought among the dopings of 10¹⁷ to 10²¹ per cm³ that give the coefficient the carriers' own sign, and leave the Fermi level within 0.5 eV of the gap.", "Doping only moves the Fermi level in the static crystal's bands, which is crude at 10²¹ per cm³. Phonon drag and polarons are left out, and whether the crystal can be so doped or so heated isn't calculated.", "The remaining notes are on the crystal's structure and ground state.", "The gap in r²SCAN is typically 20 to 30% too narrow, by our tests."], "structure": {"cell": {"a": 5.144, "b": 5.322, "c": 10.43, "alpha": 89.94, "beta": 89.92, "gamma": 80.59}, "sites": [["Hf", "2i", 0.2236, 0.2091, 0.2291], ["Zr", "2i", 0.2233, 0.2091, 0.7292], ["Zr", "2i", 0.2245, 0.7098, 0.021], ["Zr", "2i", 0.224, 0.7095, 0.5214], ["O", "2i", 0.0488, 0.9766, 0.8782], ["O", "2i", 0.0497, 0.4786, 0.8709], ["O", "2i", 0.052, 0.9795, 0.3781], ["O", "2i", 0.0527, 0.4774, 0.3706], ["O", "2i", 0.4295, 0.3435, 0.583], ["O", "2i", 0.4305, 0.3447, 0.0842], ["O", "2i", 0.4308, 0.8467, 0.1667], ["O", "2i", 0.4322, 0.8427, 0.6669]], "relaxed_in": "r²SCAN", "starting_structure": "an ordered model of a disordered alloy, made by putting other elements into a structure from the Materials Project or the Crystallography Open Database and relaxing it with the learned potential PET-OMat"}, "values": {"net_doping_per_cm3": [1e+18, 1e+19, 1e+20, 1e+21], "seebeck_coefficient_microvolt_per_K": {"300 K": [-596, -398, -208, -63], "600 K": [-685, -487, -292, -118], "900 K": [-738, -540, -343, -159]}, "seebeck_coefficient_with_scattering_by_density_of_states_microvolt_per_K": {"300 K": [-548, -350, -162, -28], "600 K": [-632, -433, -239, -73], "900 K": [-683, -484, -288, -108]}, "seebeck_coefficient_by_axis_microvolt_per_K": {"best conducting": {"300 K": [-599, -402, -211, -70], "600 K": [-692, -494, -298, -126], "900 K": [-744, -545, -348, -163]}, "second": {"300 K": [-584, -386, -196, -47], "600 K": [-666, -468, -272, -98], "900 K": [-717, -519, -322, -140]}, "third": {"300 K": [-630, -432, -239, -73], "600 K": [-717, -518, -321, -136], "900 K": [-770, -571, -374, -186]}}, "conductivity_over_relaxation_time_1e18_per_ohm_m_s": {"300 K": [0.017, 0.17, 1.7, 14], "600 K": [0.015, 0.15, 1.5, 13], "900 K": [0.013, 0.13, 1.3, 11]}, "conductivity_over_relaxation_time_by_axis_1e18_per_ohm_m_s": {"best conducting": {"300 K": [0.027, 0.27, 2.6, 23], "600 K": [0.024, 0.24, 2.4, 22], "900 K": [0.022, 0.22, 2.1, 20]}, "second": {"300 K": [0.02, 0.2, 1.9, 13], "600 K": [0.016, 0.16, 1.5, 11], "900 K": [0.012, 0.12, 1.2, 9.8]}, "third": {"300 K": [0.0041, 0.041, 0.43, 5.0], "600 K": [0.0047, 0.047, 0.47, 4.7], "900 K": [0.0047, 0.047, 0.47, 4.6]}}, "fermi_level_above_the_conduction_band_bottom_eV": {"300 K": [-0.12, -0.06, 0.01, 0.14], "600 K": [-0.29, -0.17, -0.04, 0.12], "900 K": [-0.49, -0.31, -0.12, 0.09]}, "conductivity_mass_in_electron_masses": {"300 K": [1.7, 1.7, 1.7, 2.0], "600 K": [1.9, 1.9, 1.9, 2.2], "900 K": [2.2, 2.2, 2.2, 2.5]}, "seebeck_mass_in_electron_masses": {"300 K": [2.2, 2.2, 2.2, 2.1], "600 K": [2.2, 2.2, 2.2, 2.2], "900 K": [2.2, 2.2, 2.2, 2.2]}, "highest_power_factor_over_relaxation_time_1e10_W_per_m_K2_s": {"300 K": 8.0, "600 K": 19, "900 K": 29}, "doping_at_that_power_factor_per_cm3": {"300 K": 2e+20, "600 K": 6e+20, "900 K": 1e+21}, "seebeck_coefficient_at_that_power_factor_microvolt_per_K": {"300 K": -143, "600 K": -157, "900 K": -162}, "gap_of_these_bands_eV": 5.29}, "ground_state": {"method": "r²SCAN", "program": "dft", "energy_above_hull_meV_per_atom": 0, "magnetic_order": "none"}, "notes_on_the_results": {"notes": ["The bands are r²SCAN's, corrected by a fit to HSE06's own levels at 40 k-points. Near the edges the fit misses a point that is left out of it by about 2 meV, on average.", "The bands have a gap of 5.29 eV, against a gap of 4.23 eV in r²SCAN with spin–orbit coupling.", "Within 0.3 eV of their bottom, the conduction bands have minima at the zone-boundary point k = (0.5, 0, 0) (one valley) and at a point near k = (0.4, −0.31, 0.5) (2 valleys, 0.21 eV higher). Here k is in the reciprocal axes of the conventional cell. Valleys with a barrier of under 15 meV between them count as one. Where two bands cross, the interpolation can make the crossing look like a valley.", "The sums count the calculated bands' states within 1.2 eV of the band edges, with BoltzTraP2's limit on the Fermi function's argument (fd._FD_XMAX) set to 60. For the second set, our script finds the mean squared velocity at each energy in bins of 0.005 meV, on up to eight randomly shifted k-meshes.", "BoltzTraP2 interpolated the bands from 890 k-points that symmetry leaves distinct, and misses further points near the edges by about 1 meV. The crystal's lattice planes lie up to 10.4 Å apart, so each k-point near a band edge was put on a line of 12 across the zone, at right angles to those planes. As a check, the sums were repeated with lines of half as many, and with a Fourier series that is smoother from one line to the next, each time with other random shifts. That changes the given tables of Seebeck coefficients and conductivities by 5% or less, with a coefficient's size taken as at least 86 μV/K and at most 500."]}, "run_times": {"this_property": ["r²SCAN+SOC single point with band energies, 17 runs (24 atoms, 40 k-points): from 29 s (bands at 10 k-points) to 2.3 min (bands at 62 k-points) on 16 vCPUs, summing to 20 min.", "Gaussian-process model of a hybrid's correction to the bands, 3 runs: 3 to 4 s each on 4 vCPUs (AMD EPYC), summing to 10 s.", "HSE06+SOC single point with band energies, 5 runs (24 atoms, 16 k-points, bands at 6 k-points, light settings): 85 s to 2.1 min each on 32 vCPUs (AMD EPYC), summing to 8.3 min.", "BoltzTraP2, band interpolation and Boltzmann transport, 3 runs (24 atoms, 21 bands): from 51 s to 62 s (both of those: 890 irreducible k-points) on 4 vCPUs (AMD EPYC), summing to 2.8 min.", "BoltzTraP2, band interpolation and search for valleys (24 atoms, 21 bands, 334 irreducible k-points): 5 s on 4 vCPUs (AMD EPYC).", "Together these used 9.9 vCPU-hours."]}}